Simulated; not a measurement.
{"material": "amorphous Ge₃₉Si₁₇Se₄₄", "nominal_atomic_percent": {"Ge": 39.0, "Se": 44.0, "Si": 17.0}, "how_its_cells_were_made": "A learned potential (a NEP) cooled 6 melts of about 100 atoms (starting temperature 1200 K) at 0.7 K/ps, under 0.3 GPa, and another, PET-MAD, annealed them. VASP, in r²SCAN+rVV10 without spin, then relaxed each glass's atoms and volume at 0 K. The melts were cooled under a load, which was chosen to bring six trial glasses near their measured densities. So fast a quench leaves more disorder than a real glass has, and the composition may really crystallise or unmix.", "cell": "Number 6 of 6. One cell's values scatter about the glass's.", "atoms_in_the_cell": {"Ge": 39, "Se": 44, "Si": 17}, "structure": {"method": "A learned potential's quench, last relaxed in r²SCAN+rVV10 by our DFT code.", "cubic_cell_side_angstrom": 13.704, "positions_angstrom": {"Ge": [[7.28, 2.22, 9.88], [9.27, 10.71, 0.68], [6.23, 11.67, 4.14], [0.3, 3.08, 7.89], [1.92, 9.43, 4.04], [9.14, 2.01, 11.59], [4.07, 10.67, 11.22], [8.54, 8.23, 4.22], [6.58, 3.51, 7.81], [12.03, 1.46, 4.08], [9.68, 4.38, 12.14], [4.3, 3.49, 6.85], [2.14, 9.91, 9.21], [1.98, 11.61, 5.54], [1.39, 5.16, 0.26], [4.05, 1.62, 5.26], [0.1, 6.17, 9.63], [6.19, 0.36, 5.36], [11.34, 6.23, 12.23], [2.6, 3.81, 8.55], [7.11, 13.42, 9.65], [13.64, 5.56, 7.27], [5.36, 2.53, 11.41], [10.95, 13.39, 9.16], [5.79, 12.55, 11.59], [1.93, 5.62, 2.67], [3.03, 4.83, 11.91], [12.71, 13.06, 7.46], [2.54, 6.05, 9.72], [13.56, 1.36, 6.2], [4.45, 5.35, 3.31], [12.24, 7.82, 10.5], [7.91, 3.64, 4.15], [0.15, 9.73, 11.22], [13.01, 8.37, 1.2], [1.65, 7.47, 6.39], [5.79, 13.1, 7.62], [1.9, 0.34, 5.21], [6.9, 11.21, 13.46]], "Se": [[4.22, 2.74, 3.07], [8.09, 5.52, 10.7], [2.41, 11.93, 12.59], [10.37, 0.01, 5.41], [12.59, 5.83, 0.58], [11.92, 10.23, 4.69], [0.06, 9.26, 7.67], [0.42, 7.35, 3.24], [13.49, 1.02, 11.79], [12.32, 11.28, 12.42], [1.66, 2.75, 0.33], [5.24, 0.77, 12.95], [5.34, 9.18, 13.06], [1.51, 0.27, 2.82], [5.36, 12.02, 1.65], [3.54, 13.59, 8.35], [7.58, 5.86, 5.2], [4.18, 8.76, 3.21], [0.82, 10.79, 2.18], [1.32, 8.36, 13.17], [11.59, 6.71, 6.55], [8.51, 1.31, 2.11], [8.87, 10.12, 10.53], [7.82, 2.12, 6.16], [8.61, 4.73, 0.76], [10.55, 7.3, 3.06], [9.01, 10.79, 7.16], [9.34, 12.88, 13.01], [10.4, 3.52, 7.95], [0.6, 12.46, 9.29], [3.34, 7.83, 8.27], [11.51, 2.27, 0.52], [9.73, 7.93, 13.08], [6.89, 7.8, 8.13], [7.2, 7.81, 2.13], [0.68, 3.83, 3.79], [5.4, 10.75, 7.21], [13.39, 4.38, 11.24], [10.52, 3.79, 4.01], [3.88, 5.55, 5.72], [5.26, 4.52, 12.77], [8.62, 11.18, 3.19], [2.98, 2.56, 10.64], [11.74, 12.67, 2.05]], "Si": [[8.9, 8.91, 8.52], [10.75, 7.37, 8.62], [9.15, 7.03, 1.35], [1.93, 2.44, 2.53], [10.68, 2.02, 9.72], [2.15, 10.33, 0.44], [9.0, 11.99, 9.16], [9.92, 3.11, 1.91], [9.48, 5.45, 8.87], [7.67, 5.71, 7.47], [10.26, 0.36, 0.97], [3.21, 11.39, 7.57], [12.63, 12.85, 10.81], [12.93, 2.47, 10.06], [13.42, 11.09, 6.27], [4.28, 9.97, 1.28], [10.66, 12.03, 3.97]]}}, "density": {"method": "The volume that VASP's r²SCAN+rVV10 gave after the learned potential's quench.", "known_error": "It was about 4% under the measured density in 32 chalcogenide glasses and films.", "g_per_cm3": 4.38}, "thermal_conductivity": {"method": "Calculated by the harmonic theory of Allen and Feldman, in r²SCAN+rVV10 without spin, by our plane-wave PAW DFT code. That relaxed the cell's atoms again at its volume, to 0.003 eV/Å, and found its force constants by perturbation theory, at 300 eV and Γ. They were interpolated to 4×4×4 wavevectors. The long-ranged forces of the Born charges are left out in this cell, where the filled and empty levels at that k-point, which may be a defect's, lie within 0.5 eV, and the levels there are smeared by 0.05 eV. A mode's diffusivity sums its couplings to the others by the heat flux, and we gave that sum's delta function a Gaussian's standard deviation of 0.49 meV, which is four spacings of the lower half of the modes. The modes have Bose–Einstein statistics, and the structure is frozen at every temperature. Anharmonicity, the long free paths of sound waves, any electrons' heat and a film's interfaces are left out.", "known_error": "It usually reads low, and it failed its check on changes. For about 35 chalcogenide glasses and films at room temperature, it gave a median of about 0.75 of the measured value, and 0.6 to 1.15 for eight in ten. Most bulk selenides read about 0.7, as did Ge₂Sb₂Te₅, the best-measured film, while one laboratory's films and two Te-rich glasses mostly read high. It followed the changes among bulk Ge–Ga–Se glasses, but among like tellurides it did worse than assuming none. Other temperatures are unchecked, and many such glasses soften or crystallise below 600 K.", "at_300_k_w_per_m_k": 0.218, "along_x_y_and_z_at_300_k_w_per_m_k": [0.207, 0.243, 0.202], "by_temperature_w_per_m_k": {"100 K": 0.19, "150 K": 0.205, "200 K": 0.212, "250 K": 0.216, "300 K": 0.218, "400 K": 0.22, "500 K": 0.221, "600 K": 0.221}}, "run_times": ["r²SCAN+rVV10 relaxation, perturbation theory and Allen–Feldman sums in our DFT code (100 atoms): 704 s on 16 vCPUs (AMD EPYC)."]}